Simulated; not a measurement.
{"series": "Capture at the (0/-1) level of v_In in crystalline InGaZnO₄, with Ga and Zn ordered in rows, alone and with a neighbouring defect", "what_changes": "the neighbour", "about": "These values are gathered from the members' own records, and the series may have further members that aren't given here. A pair of members is compared in the methods that have both. The methods disagree on it if two put it in opposite orders, each by more than any stated margin, and it's otherwise too close to tell if one is within that margin. Signs are counted likewise. A percentage is null where the mean size is within the margin. Agreement between methods doesn't show that they're right.", "quantities": [{"quantity": "the level above the valence band, in eV", "methods_and_checks": ["DFT, in supercells of 120 to 224 sites, with the screened hybrid HSE06, r²SCAN with 1/ε∞ of exact exchange (DD-r²SCAN), the middle-range hybrid HISS and plain r²SCAN. Each has its own band edges and its own curves, along the line between the two charges' minima. A small v is a vacancy. HSE06's levels passed their lab check, missing 55 measured ones, mostly in Si, Ge and GaN, by 0.13 eV on average (10% of the gap), while HISS's and r²SCAN's failed it. HSE06's differences within a host missed by 0.14 eV, nearly their own mean size, its only three in oxides were about 0.4 eV too shallow, and no gate oxide or silicon nitride was checked."], "members": [{"member": "v_In–v_O", "note": "It lies on site 2 of In's 2 kinds (6 O at a mean 2.19 Å in the crystal) and site 4 of O's 4 kinds (3 In and 1 Zn at a mean 2.12 Å in the crystal).", "HSE06": 1.11, "DD-r²SCAN": 1.79, "HISS": 1.7, "r²SCAN": 0.31}, {"member": "Li_Zn–v_In", "note": "It lies on site 2 of In's 2 kinds (6 O at a mean 2.19 Å in the crystal). Its own record has further notes.", "DD-r²SCAN": 1.71, "HISS": 1.62, "r²SCAN": 0.25}, {"member": "Al_Zn–v_In", "note": "It lies on site 2 of In's 2 kinds (6 O at a mean 2.19 Å in the crystal). 0 is never the stable charge. Its own record has further notes. The search for starts, in HSE06 or r²SCAN, met a state well under its own lowest Al_Zn–v_In(0), at this charge or another, in which the host had rearranged further or another defect had formed. That state wasn't taken as a start.", "HSE06": 0.76, "DD-r²SCAN": 1.44, "HISS": 1.36}, {"member": "Si_Ga–v_In", "note": "It lies on site 2 of In's 2 kinds (6 O at a mean 2.19 Å in the crystal). 0 is never the stable charge. Its own record has further notes.", "HSE06": 1.01, "DD-r²SCAN": 1.69, "HISS": 1.6}, {"member": "Zn_Ga–v_In", "note": "It lies on site 2 of In's 2 kinds (6 O at a mean 2.19 Å in the crystal). Its own record has further notes. The search for starts, in HSE06 or r²SCAN, met a state well under its own lowest Zn_Ga–v_In(0), at this charge or another, in which the host had rearranged further or another defect had formed. That state wasn't taken as a start.", "DD-r²SCAN": 1.72, "HISS": 1.63}, {"member": "Ga_Zn–v_In", "note": "It lies on site 2 of In's 2 kinds (6 O at a mean 2.19 Å in the crystal). 0 is never the stable charge. Its own record has further notes.", "HSE06": 0.76, "DD-r²SCAN": 1.44, "HISS": 1.35}, {"member": "Sn_Ga–v_In", "note": "It lies on site 2 of In's 2 kinds (6 O at a mean 2.19 Å in the crystal). 0 is never the stable charge. Its own record has further notes. The search for starts, in HSE06 or r²SCAN, met a state well under its own lowest Sn_Ga–v_In(0), at this charge or another, in which the host had rearranged further or another defect had formed. That state wasn't taken as a start. The search for starts, in HSE06 or r²SCAN, met a state well under its own lowest Sn_Ga–v_In(-1), at this charge or another, in which the host had rearranged further or another defect had formed. That state wasn't taken as a start.", "DD-r²SCAN": 1.71, "HISS": 1.61}, {"member": "W_In–v_In", "note": "It lies on site 1 of In's 2 kinds (6 O at a mean 2.19 Å in the crystal) and site 2 of In's 2 kinds (6 O at a mean 2.19 Å in the crystal). It's outside the gap in r²SCAN.", "HSE06": 2.93, "DD-r²SCAN": 3.36, "HISS": 3.28, "r²SCAN": 2.13}]}, {"quantity": "the mean of the two charges' relaxation energies, in eV", "methods_and_checks": ["DFT, in supercells of 120 to 224 sites, with the screened hybrid HSE06, r²SCAN with 1/ε∞ of exact exchange (DD-r²SCAN), the middle-range hybrid HISS and plain r²SCAN. Each has its own band edges and its own curves, along the line between the two charges' minima. A small v is a vacancy. These missed their lab check: 20 in HSE06, mostly in GaN, were too large by 0.17 eV on average (53% of their mean), as an offset and not a factor, though changes within a host were good to 28%."], "members": [{"member": "v_In–v_O", "note": "It lies on site 2 of In's 2 kinds (6 O at a mean 2.19 Å in the crystal) and site 4 of O's 4 kinds (3 In and 1 Zn at a mean 2.12 Å in the crystal). HSE06's and r²SCAN's rest on an extended curve.", "HSE06": 1.13, "DD-r²SCAN": 1.23, "HISS": 1.32, "r²SCAN": 0.54}, {"member": "Li_Zn–v_In", "note": "It lies on site 2 of In's 2 kinds (6 O at a mean 2.19 Å in the crystal). Its own record has further notes. HSE06's and r²SCAN's rest on an extended curve.", "HSE06": 1.11, "DD-r²SCAN": 1.23, "HISS": 1.32, "r²SCAN": 0.5}, {"member": "Al_Zn–v_In", "note": "It lies on site 2 of In's 2 kinds (6 O at a mean 2.19 Å in the crystal). 0 is never the stable charge. Its own record has further notes. HSE06's rests on an extended curve.", "HSE06": 1.22, "DD-r²SCAN": 1.39, "HISS": 1.5}, {"member": "Si_Ga–v_In", "note": "It lies on site 2 of In's 2 kinds (6 O at a mean 2.19 Å in the crystal). 0 is never the stable charge. Its own record has further notes. HSE06's and r²SCAN's rest on an extended curve.", "HSE06": 1.11, "DD-r²SCAN": 1.23, "HISS": 1.32, "r²SCAN": 0.4}, {"member": "Zn_Ga–v_In", "note": "It lies on site 2 of In's 2 kinds (6 O at a mean 2.19 Å in the crystal). Its own record has further notes.", "HSE06": 1.07, "DD-r²SCAN": 1.23, "HISS": 1.32}, {"member": "Ga_Zn–v_In", "note": "It lies on site 2 of In's 2 kinds (6 O at a mean 2.19 Å in the crystal). 0 is never the stable charge. Its own record has further notes. HSE06's rests on an extended curve.", "HSE06": 1.22, "DD-r²SCAN": 1.39, "HISS": 1.5}, {"member": "Sn_Ga–v_In", "note": "It lies on site 2 of In's 2 kinds (6 O at a mean 2.19 Å in the crystal). 0 is never the stable charge. Its own record has further notes. r²SCAN's rests on an extended curve.", "HSE06": 1.08, "DD-r²SCAN": 1.23, "HISS": 1.32, "r²SCAN": 0.38}, {"member": "W_In–v_In", "note": "It lies on site 1 of In's 2 kinds (6 O at a mean 2.19 Å in the crystal) and site 2 of In's 2 kinds (6 O at a mean 2.19 Å in the crystal). HSE06's and r²SCAN's rest on an extended curve.", "HSE06": 1.11, "DD-r²SCAN": 1.19, "HISS": 1.25, "r²SCAN": 0.95}], "agreement": {"margin": 0.03, "all methods": {"on_each_member's_sign": {"agree": 8, "disagree": 0}, "on_each_pair's_order": {"agree": 12, "disagree": 5, "too_close_to_tell": 11}}, "DD-r²SCAN against HSE06": {"on_each_member's_sign": {"agree": 8, "disagree": 0}, "on_each_pair's_order": {"agree": 12, "disagree": 1, "too_close_to_tell": 15}, "mean_difference": 0.134, "mean_absolute_difference_as_percent_of_the_mean_size": 11.8, "mean_absolute_difference_in_changes_between_members_as_percent_of_their_mean_size": 62.4}, "HISS against HSE06": {"on_each_member's_sign": {"agree": 8, "disagree": 0}, "on_each_pair's_order": {"agree": 12, "disagree": 1, "too_close_to_tell": 15}, "mean_difference": 0.225, "mean_absolute_difference_as_percent_of_the_mean_size": 19.9, "mean_absolute_difference_in_changes_between_members_as_percent_of_their_mean_size": 87.3}, "r²SCAN against HSE06": {"on_each_member's_sign": {"agree": 5, "disagree": 0}, "on_each_pair's_order": {"agree": 1, "disagree": 0, "too_close_to_tell": 9}, "mean_difference": -0.554, "mean_absolute_difference_as_percent_of_the_mean_size": 50.0, "mean_absolute_difference_in_changes_between_members_as_percent_of_their_mean_size": null}}}, {"quantity": "the classical barrier to capturing an electron, in eV, where the level is in the gap and the curves give one under 2.5", "methods_and_checks": ["DFT, in supercells of 120 to 224 sites, with the screened hybrid HSE06, r²SCAN with 1/ε∞ of exact exchange (DD-r²SCAN), the middle-range hybrid HISS and plain r²SCAN. Each has its own band edges and its own curves, along the line between the two charges' minima. A small v is a vacancy. These missed their lab check: half of 16 in HSE06 were 0.12 to 2.3 eV where the measured activation energy is under 0.09, so a high one doesn't show that the real capture is slow."], "members": [{"member": "v_In–v_O", "note": "It lies on site 2 of In's 2 kinds (6 O at a mean 2.19 Å in the crystal) and site 4 of O's 4 kinds (3 In and 1 Zn at a mean 2.12 Å in the crystal).", "HSE06": 0.09}, {"member": "Li_Zn–v_In", "note": "It lies on site 2 of In's 2 kinds (6 O at a mean 2.19 Å in the crystal). Its own record has further notes. DD-r²SCAN's rests on an extended curve.", "r²SCAN": 0.29}, {"member": "Al_Zn–v_In", "note": "It lies on site 2 of In's 2 kinds (6 O at a mean 2.19 Å in the crystal). 0 is never the stable charge. Its own record has further notes. HSE06's, DD-r²SCAN's and HISS's rest on an extended curve."}, {"member": "Si_Ga–v_In", "note": "It lies on site 2 of In's 2 kinds (6 O at a mean 2.19 Å in the crystal). 0 is never the stable charge. Its own record has further notes. HSE06's, DD-r²SCAN's, HISS's and r²SCAN's rest on an extended curve."}, {"member": "Zn_Ga–v_In", "note": "It lies on site 2 of In's 2 kinds (6 O at a mean 2.19 Å in the crystal). Its own record has further notes. DD-r²SCAN's rests on an extended curve."}, {"member": "Ga_Zn–v_In", "note": "It lies on site 2 of In's 2 kinds (6 O at a mean 2.19 Å in the crystal). 0 is never the stable charge. Its own record has further notes. HSE06's, DD-r²SCAN's and HISS's rest on an extended curve."}, {"member": "Sn_Ga–v_In", "note": "It lies on site 2 of In's 2 kinds (6 O at a mean 2.19 Å in the crystal). 0 is never the stable charge. Its own record has further notes. HSE06's, DD-r²SCAN's, HISS's and r²SCAN's rest on an extended curve."}, {"member": "W_In–v_In", "note": "It lies on site 1 of In's 2 kinds (6 O at a mean 2.19 Å in the crystal) and site 2 of In's 2 kinds (6 O at a mean 2.19 Å in the crystal).", "DD-r²SCAN": 0.05, "HISS": 0.05}]}, {"quantity": "the classical barrier to capturing a hole, in eV, where the level is in the gap and the curves give one under 2.5", "methods_and_checks": ["DFT, in supercells of 120 to 224 sites, with the screened hybrid HSE06, r²SCAN with 1/ε∞ of exact exchange (DD-r²SCAN), the middle-range hybrid HISS and plain r²SCAN. Each has its own band edges and its own curves, along the line between the two charges' minima. A small v is a vacancy. These missed their lab check: half of 16 in HSE06 were 0.12 to 2.3 eV where the measured activation energy is under 0.09, so a high one doesn't show that the real capture is slow."], "members": [{"member": "v_In–v_O", "note": "It lies on site 2 of In's 2 kinds (6 O at a mean 2.19 Å in the crystal) and site 4 of O's 4 kinds (3 In and 1 Zn at a mean 2.12 Å in the crystal). HSE06's, DD-r²SCAN's, HISS's and r²SCAN's rest on an extended curve.", "HSE06": 0.0, "HISS": 0.04, "r²SCAN": 0.02}, {"member": "Li_Zn–v_In", "note": "It lies on site 2 of In's 2 kinds (6 O at a mean 2.19 Å in the crystal). Its own record has further notes. HSE06's, DD-r²SCAN's, HISS's and r²SCAN's rest on an extended curve.", "HSE06": 0.0, "DD-r²SCAN": 0.08, "HISS": 0.03, "r²SCAN": 0.02}, {"member": "Al_Zn–v_In", "note": "It lies on site 2 of In's 2 kinds (6 O at a mean 2.19 Å in the crystal). 0 is never the stable charge. Its own record has further notes. HSE06's and DD-r²SCAN's rest on an extended curve.", "HSE06": 0.04, "DD-r²SCAN": 0.0, "HISS": 0.0}, {"member": "Si_Ga–v_In", "note": "It lies on site 2 of In's 2 kinds (6 O at a mean 2.19 Å in the crystal). 0 is never the stable charge. Its own record has further notes. HSE06's, DD-r²SCAN's, HISS's and r²SCAN's rest on an extended curve.", "HSE06": 0.0, "DD-r²SCAN": 0.07, "HISS": 0.03, "r²SCAN": 0.02}, {"member": "Zn_Ga–v_In", "note": "It lies on site 2 of In's 2 kinds (6 O at a mean 2.19 Å in the crystal). Its own record has further notes. HSE06's, DD-r²SCAN's and HISS's rest on an extended curve.", "HSE06": 0.0, "DD-r²SCAN": 0.08, "HISS": 0.03}, {"member": "Ga_Zn–v_In", "note": "It lies on site 2 of In's 2 kinds (6 O at a mean 2.19 Å in the crystal). 0 is never the stable charge. Its own record has further notes. HSE06's and DD-r²SCAN's rest on an extended curve.", "HSE06": 0.04, "DD-r²SCAN": 0.0, "HISS": 0.0}, {"member": "Sn_Ga–v_In", "note": "It lies on site 2 of In's 2 kinds (6 O at a mean 2.19 Å in the crystal). 0 is never the stable charge. Its own record has further notes. HSE06's, DD-r²SCAN's, HISS's and r²SCAN's rest on an extended curve.", "HSE06": 0.0, "DD-r²SCAN": 0.08, "HISS": 0.03, "r²SCAN": 0.01}, {"member": "W_In–v_In", "note": "It lies on site 1 of In's 2 kinds (6 O at a mean 2.19 Å in the crystal) and site 2 of In's 2 kinds (6 O at a mean 2.19 Å in the crystal)."}]}]}